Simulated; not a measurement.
{"step": "Mo(CH2CHCH2)Cp(CO)2* → Mo(CH2CHCH2)Cp(CO)* + CO*", "covered_by": "H*, 18 in the cell, or 10.8 a nm²", "abbreviations": {"Cp": "cyclopentadienyl, C5H5"}, "face": "Mo(321)", "about": "Part of a network of reactions for the thermal atomic layer deposition of Mo on itself. The slab was cut from the crystal at rev-vdW-DF2's lattice (a = 3.149 Å), and is 8.2 Å thick, with its lowest 45% of atoms held. It has narrow (110) terraces, between close-packed steps. In rev-vdW-DF2's tests of this slab with Cl, CO and an adatom, a finer k-mesh than the energies' moved an energy of adsorption by up to 0.02 eV (0.9%), a wider cell (where the site was the same) by 0.010 eV (0.5%), and more held layers by 0.007 eV (0.4%), where the percentages are of those energies' mean size.", "method": "Plane-wave PAW DFT in our DFT code. rev-vdW-DF2 made the structures and vibrations, from starts that learned potentials proposed, and r²SCAN+rVV10, optB88-vdW and RPBE are single points on those structures. optB88-vdW is close kin to rev-vdW-DF2, so their agreement shows little. RPBE has no dispersion, so it binds large fragments too weakly, to the slab and to each other. A star marks what is adsorbed. Energies are electronic, with no zero-point energy unless they say so. PET-MAD ran with D3 dispersion. The slab is Mo99, with its lowest 45 atoms held, in a cell of 1.67 nm² by 25 Å, with a dipole correction. Its k-mesh is 2×2 shifted for structures and 2×2 shifted for energies, which are extrapolated from a Gaussian smearing of 0.2 eV. Each energy had a search for lower electronic states. rev-vdW-DF2's also tested for a magnet, and the other methods have spin only where it found one. In a bond or a structure the slab's atoms are marked (s) and the layer's (l), and z is from the slab's highest atom under the layer alone. Atoms count as bonded within 1.22 times the sum of their covalent radii plus 0.1 Å, and hollows of different stacking aren't told apart. Wavenumbers are with the slab held still, so by the reduced mass the stretch of a bond to one of its atoms is too low, by up to about half where that atom is much the lighter. The layer is held still too, so the stretch of a heavy atom's bond to one of its light atoms can be several times too low. The layer's copies are spectators, and whatever the equation names is added to them. Every structure has that same count, which stay whole on the slab but are arranged anew, and its energy is taken against the layer alone, as its own search arranged it, which needn't be the lowest way. What is added can squeeze the spectators into the rest of a small cell, which can cost more than on a wide face at this coverage. Only a metal atom that is added, bare or in a complex, may bond to spectators, and not if one of its ligands is their like. Any other bond to one counts as another species, and so as another step. Whether such a layer would form, or last at a process's temperature, isn't tested here. Each reactant and product is at its lowest found, in a cell of its own with the whole layer. But Mo(CH2CHCH2)Cp(CO)2* was sought by landing the free molecule, so a lower form may lie behind a barrier. A path may pass through such a form, and the values still count from the given one.", "the_layer_alone_in_rev-vdW-DF2": {"copies_by_their_bonds": {"H to 2 Mo": 9, "H to 3 Mo": 9}}, "search": "The learned potential PET-MAD began 18 scans and 40 guesses with the bonds half made, tried tops in 80 further arrangements of the spectators, and refined the lowest. A further search put DFT's top on the clean face among the spectators. DFT tried only the lowest few paths, and a lower one may exist. Moves between sites, of the spectators too, are taken to be faster than the step.", "known_errors": ["Against 15 barriers of small molecules on Ru, Rh, Ir and NiAl, derived from measurements (three are those of functionals that match molecular beams, one of them RPBE), the mean absolute error was 0.41 eV (46% of the mean size) in rev-vdW-DF2, 0.50 (55%) in r²SCAN+rVV10, 0.35 (39%) in optB88-vdW and 0.16 (18%) in RPBE. On average rev-vdW-DF2 put the 7 from the gas 0.56 eV (77%) too low, the 5 splittings on the surface 0.29 eV (31%) too low and the 3 recombinations 0.28 eV (22%) too high. In rev-vdW-DF2, 29 differences between them of over 0.2 eV (0.87 on average) were 58% off, and 86% had the right sign. So rev-vdW-DF2 missed our pass mark (0.2 eV and 25%, with differences under 50% off and 85% right in sign). RPBE met it. Trends between faces are barely tested. No measured case had a halogen, a precursor or a large ligand, or was on Mo or a silicide.", "In all 26 whole reactions that were checked against tabulated enthalpies (of metal halides, carbonyls and RuO₄), all four methods put the way from the gaseous precursor to the film too far uphill, by a mean 1.6 to 1.9 eV a molecule (47% to 57% of the mean size). Their spread doesn't show this error, and how it's shared among the steps is unknown.", "That check is of clean faces. Among spectators only two values were checked, water's binding among O on Ru and CO's barrier to burning among O on Rh (with 0.44 of a layer, against the measured 0.5), and the mean absolute error was 0.18 eV (20% of the mean size) in rev-vdW-DF2, 0.33 (37%) in r²SCAN+rVV10, 0.18 (21%) in optB88-vdW and 0.27 (30%) in RPBE. These are too few for a pass.", "A lower arrangement may exist. A fragment that is no step's reactant has seldom had such a start.", "Of 161 random states and tops on covered faces, a search twice as long from another seed found one lower by over 0.1 eV for 29 (18%), by 1.12 eV at most, and only a higher one for 25. It found one for 1 of the 2 that had none.", "In 14 random cases with no spin in the narrower cells, VASP's r²SCAN+rVV10 gave the saddles' heights over their two ends within 0.008 eV of this program's on average (1.0% of their mean size), and 0.04 eV at worst."], "outcome": "The top is a saddle that was converged on DFT's forces, with a negative curvature along its mode. DFT relaxations from its two sides gave the structures before and after it. Those could stop at 0.05 eV/Å, so either may be a shelf and no true minimum.", "top_above_the_reactants_eV": {"covered": {"r²SCAN+rVV10": 0.37, "optB88-vdW": 0.09, "RPBE": -0.02}, "clean": {"rev-vdW-DF2": 0.5, "r²SCAN+rVV10": 0.5, "optB88-vdW": 0.46, "RPBE": 0.37}}, "top_above_the_free_molecule_eV": {"covered": {"rev-vdW-DF2": -2.73, "r²SCAN+rVV10": -3.2, "optB88-vdW": -2.22, "RPBE": 0.71, "range": "3.91 eV, 177% of their mean size (0.98 eV without RPBE)", "signs": "differ, but only by RPBE's"}, "clean": {"rev-vdW-DF2": -5.19, "r²SCAN+rVV10": -5.85, "optB88-vdW": -4.72, "RPBE": -1.98}}, "rise_of_the_top_from_the_clean_face_eV": {"rev-vdW-DF2": 2.46, "r²SCAN+rVV10": 2.65, "optB88-vdW": 2.5, "RPBE": 2.69, "range": "0.23 eV, 9% of their mean size (0.19 eV without RPBE)", "signs": "agree"}, "entrance": "PET-MAD pressed the molecule through the layer onto the slab and lifted it off in several ways, and DFT relaxed only the highest point of the lowest one or two, with the height of its centre held and springs that keep its bonds from stretching far, which can raise it. A point whose layer then moved by over 0.8 Å is passed over, so the easiest way in may be lower. It lay 2.3 Å from the slab, and at -0.33 eV against the free molecule in rev-vdW-DF2. So no clear barrier over the gas was seen, but the potential may hide one further in. The layer moved by up to 0.3 Å in that relaxation, so a point further in may lie higher.", "rates": {"about": "By transition-state theory, at kT/h over the highest in free energy of the top and the two sides, with no tunnelling, diffusion or count of equivalent paths. Where two fragments meet, a constant is per site, and is to be multiplied by both coverages. The adsorbate's atoms vibrate harmonically on a rigid slab, with imaginary modes and those under 50 cm⁻¹ raised to that, which understates the entropy of what is loosely bound. They leave out the layer's own vibrations and the entropy of its arrangements. The products apart have no energy here, so no rise to them is counted.", "°C": [200, 300, 400], "forward": {"rev-vdW-DF2_zero_point_change_to_the_top_eV": 0.06, "rev-vdW-DF2_prefactor_over_the_top_at_300_°C_per_s": "3.3e+13", "log10_rate_constant_per_s": {"rev-vdW-DF2": [9.2, 10.0, 10.6], "r²SCAN+rVV10": [8.8, 9.7, 10.3], "optB88-vdW": [11.8, 12.2, 12.4], "RPBE": [13.0, 13.1, 13.1], "range": [4.2, 3.4, 2.8], "range_without_RPBE": [3.0, 2.5, 2.1]}}, "from_the_gas": {"about": "Of an ideal gas that is trapped at every collision, and then either leaves or takes this step, on 15 sites a nm². It assumes a free way to where the path begins, which may be a ready hole in the layer, so the real chance may be orders of magnitude lower.", "collisions_per_site_and_s_at_10_Pa": [5000.0, 4600.0, 4200.0], "log10_chance_per_collision_if_the_way_in_is_free": {"rev-vdW-DF2": [0.0, 0.0, 0.0], "r²SCAN+rVV10": [0.0, 0.0, 0.0], "optB88-vdW": [0.0, 0.0, 0.0], "RPBE": [-14.6, -13.4, -12.6], "range": [14.6, 13.4, 12.6], "range_without_RPBE": [0.0, 0.0, 0.0]}}}, "in_rev-vdW-DF2": {"apart": {"Mo(CH2CHCH2)Cp(CO)2*": "Mo to 6 Mo; C to 3 Mo (×3); H to 1 Mo (×3); C to 1 Mo (×5); C to 2 Mo (×2); O to 1 Mo (×2)"}, "along_the_path": {"before": {"eV_against_the_top_on_the_structures_mesh": -0.23, "parting_Mo1–C22_Å": 2.04, "bonded": "Mo to 6 Mo; C to 3 Mo (×3); C to 1 Mo (×4); C to 2 Mo; O to 1 Mo (×2)"}, "top": {"eV_against_the_top_on_the_structures_mesh": 0.0, "parting_Mo1–C22_Å": 2.44, "bonded": "Mo to 6 Mo; C to 2 Mo (×3); C to 1 Mo (×4); C to 3 Mo; O to 1 Mo (×2)"}, "after": {"eV_against_the_top_on_the_structures_mesh": -0.3, "parting_Mo1–C22_Å": 3.12, "bonded": "Mo to 6 Mo; C to 1 Mo (×5); C to 2 Mo (×2); C to 3 Mo (×2); O to 1 Mo"}}, "at_the_top": {"bonds_to_the_slab_Å": {"Mo1–Mo(s)": [2.58, 2.59, 2.9, 3.04, 3.04, 3.32], "C7–Mo(s)": [2.35, 2.6], "C10–Mo(s)": [2.26], "C12–Mo(s)": [2.32, 2.57], "C14–Mo(s)": [2.43], "C16–Mo(s)": [2.42], "C18–Mo(s)": [2.35], "C20–Mo(s)": [2.1, 2.26, 2.31], "O21–Mo(s)": [2.19], "C22–Mo(s)": [2.03, 2.24], "O23–Mo(s)": [2.48]}, "own_bonds_Å": {"Mo1–C2": 2.29, "Mo1–C5": 2.59, "C2–C5": 1.41, "C5–C7": 1.46, "Mo1–C10": 2.52, "C10–C12": 1.46, "C12–C14": 1.44, "C14–C16": 1.42, "C10–C18": 1.45, "C16–C18": 1.42, "Mo1–C20": 2.14, "C20–O21": 1.29, "Mo1–C22": 2.44, "C22–O23": 1.21}, "bader_charge_e": -2.21, "bader_charges_e": {"Mo1": 0.67, "C2": -0.23, "C5": -0.13, "C7": -0.32, "C10": -0.24, "C12": -0.24, "C14": -0.13, "C16": -0.1, "C18": -0.15, "C20": -0.05, "O21": -1.07, "C22": 0.34, "O23": -1.1}, "work_function_eV": {"the_layer_alone": 5.09, "with_it": 4.32}, "wavenumbers_cm-1": "13 88 103 130 147 160 166 178 181 206 211 227 240 250 280 300 311 334 348 366 375 387 408 425 436 470 560 565 670 692 746 772 782 800 809 862 877 886 913 932 947 970 984 1002 1013 1054 1074 1169 1201 1256 1265 1280 1332 1346 1379 1386 1390 1465 1627 2815 2901 2927 3002 3018 3038 3098 3109 3133 3143", "to_the_nearest_spectators_Å": ["H6–H(l) 1.93", "H6–H(l) 2.12", "H13–H(l) 2.33"], "structure_Å": "Mo1 0.00 0.00 0.81; C2 -1.27 -0.26 2.70; H3 -0.91 -1.16 3.20; H4 -1.23 0.64 3.31; C5 -2.35 -0.47 1.81; H6 -2.48 -1.51 1.51; C7 -3.49 0.38 1.48; H8 -4.42 -0.24 1.56; H9 -3.60 1.27 2.12; C10 1.70 -1.09 2.32; H11 1.15 -0.21 2.71; C12 3.14 -1.08 2.12; H13 3.77 -0.20 2.27; C14 3.58 -2.45 2.10; H15 4.61 -2.80 2.05; C16 2.44 -3.29 2.26; H17 2.45 -4.37 2.28; C18 1.29 -2.47 2.43; H19 0.29 -2.83 2.69; C20 1.65 1.28 0.33; O21 2.27 2.03 1.18; C22 -0.98 2.21 1.14; O23 -1.50 2.61 2.16; Mo(s) -0.45 -1.00 -1.53; Mo(s) 1.91 0.35 -1.53; Mo(s) -0.25 2.04 -0.75; Mo(s) -2.57 0.64 -0.66; Mo(s) 2.06 -1.97 0.27; Mo(s) -0.39 -3.18 -0.04; Mo(s) -4.57 2.22 0.00; Mo(s) 4.41 -0.49 -0.03; Mo(s) 2.20 3.25 -0.63; Mo(s) -2.25 3.71 0.07; H(l) -3.14 -1.20 -0.27; H(l) -1.76 -3.48 1.23; H(l) 5.03 1.10 0.80"}}, "notes": ["In RPBE the reactant lies above the free molecule at this structure, so barriers and rates from that state mean little there."], "doubts": ["Some of these results are doubtful; see the notes after them."], "notes_on_the_results": {"doubts": ["Mo(CH2CHCH2)Cp(CO)2* has a ring that lies on the surface, and holds its Mo by only one carbon, so it's well on the way to splitting.", "Mo(CH2CHCH2)Cp(CO)2* on the clean face has a ring that lies on the slab, and holds its Mo by only one carbon, so it's well on the way to splitting.", "In rev-vdW-DF2 1 of 5 starts of Mo(CH2CHCH2)Cp(CO)2* on the clean face didn't stay as they were. The lowest of those became MoCp(CO)2* + CH2CHCH2*, 0.60 eV above the given state, which may be short-lived.", "On a rigid slab the saddle has no imaginary mode, so its lowest one is left out of the rates."]}, "run_times": ["a search for a fragment's layers with the learned potential PET-MAD (139 atoms): 1,909 s on 16 vCPUs (AMD EPYC).", "anneals by molecular dynamics, and relaxations with a learned potential, and not DFT (117 atoms): 124 s on one shared H100.", "relaxations with a learned potential, and not DFT (117 atoms): 2 s on one shared H100.", "rev-vdW-DF2 relaxation of a slab in our DFT code, 4 runs (117 atoms): 101 to 269 s each on 16 vCPUs (AMD EPYC, Intel Xeon).", "rev-vdW-DF2 single point on a slab in our DFT code, with a search for lower electronic states, 4 runs (117 to 140 atoms): 66 to 815 s each on 16 vCPUs (AMD EPYC).", "a search for a fragment's poses with the learned potential PET-MAD (122 atoms): 4,320 s on 16 vCPUs (Intel Xeon).", "a search for a step's saddles with the learned potential PET-MAD, 3 runs (122 to 140 atoms): 1,167 to 2,939 s each on 16 vCPUs (AMD EPYC, Intel Xeon).", "a search for a fragment's poses among spectators with the learned potential PET-MAD (140 atoms): 3,074 s on 16 vCPUs (Intel Xeon).", "rev-vdW-DF2 search for a saddle and its ends in our DFT code, with the learned potential PET-MAD choosing the steps, 4 runs (140 atoms): 1,474 to 11,313 s each on 16 vCPUs (AMD EPYC, Intel Xeon).", "r²SCAN+rVV10 single point on a slab in our DFT code, with a search for lower electronic states, 2 runs (117 to 140 atoms): 314 to 610 s each on 16 vCPUs (AMD EPYC, Intel Xeon).", "optB88-vdW single point on a slab in our DFT code, with a search for lower electronic states, 2 runs (117 to 140 atoms): 72 to 222 s each on 16 vCPUs (AMD EPYC).", "RPBE single point on a slab in our DFT code, with a search for lower electronic states, 2 runs (117 to 140 atoms): 85 to 104 s each on 16 vCPUs (AMD EPYC, Intel Xeon).", "rev-vdW-DF2 force constants of an adsorbate by finite differences in our DFT code, 4 runs (140 atoms): 1,292 to 3,820 s each on 16 vCPUs (AMD EPYC, Intel Xeon)."]}